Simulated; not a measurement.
{"formula": "Rb6SnBr8", "space_group": "R-3", "property": "relaxed structure and formation energy", "method": {"name": "r²SCAN+rVV10", "program": "dft"}, "notes": ["A learned potential took the relaxation's first steps, and DFT finished it. No distortion of lower symmetry was looked for, except any that an order of spins or orbitals brings, so the crystal may be unstable against one.", "The values with spin–orbit coupling rest on a further run, with no atom moved. All the others leave it out.", "The hull is built from a list of measured and predicted phases of these elements, in the same method. Most of those were relaxed by a learned potential and then loosely by DFT, which in a few left the potential's cell as it was.", "A label such as Br1 counts that element's sites, in the structure's order.", "The formation energy is relative to bcc Rb, grey Sn and solid Br₂.", "Our list of phases has no other structure of this formula, so none was compared.", "The gap of a halide in r²SCAN+rVV10 is typically 25 to 35% too narrow, by our tests.", "With spin–orbit coupling a gap in r²SCAN+rVV10 is usually too narrow, so it needn't be nearer the real one than the gap without."], "structure": {"cell": {"a": 9.936, "c": 19.944}, "sites": [["Rb", "18f", 0.0158, 0.4034, 0.9206], ["Sn", "3a", 0, 0, 0], ["Br", "6c", 0, 0, 0.3422], ["Br", "18f", 0.0084, 0.2518, 0.0853]], "relaxed_in": "r²SCAN+rVV10", "before_relaxation": {"source": "a calculated one from the Alexandria database", "space_group": "R-3", "cell": {"a": 10.193, "c": 20.482}, "sites": [["Rb", "18f", 0.0188, 0.4022, 0.9203], ["Sn", "3a", 0, 0, 0], ["Br", "6c", 0, 0, 0.3413], ["Br", "18f", 0.0111, 0.2496, 0.0847]]}}, "values": {"formation_energy_eV_per_atom": -1.745, "energy_above_hull_meV_per_atom": 27, "cohesive_energy_eV_per_atom": 3.1, "band_gap_eV": 3.76, "gap_is_direct": false, "least_direct_gap_eV": 3.83, "density_g_per_cm3": 3.71, "volume_Å3_per_atom": 37.89, "magnetic_order": "none", "formation_energy_with_spin_orbit_eV_per_atom": -1.741, "band_gap_with_spin_orbit_eV": 3.63, "least_direct_gap_with_spin_orbit_eV": 3.7, "dimensions_of_bonding": 3, "is_polar": false, "nearest_neighbours_Å": {"Sn–Br": 2.99, "Rb–Br": 3.41}, "neighbours": {"Rb": "7 Br at 3.41 to 3.60 Å", "Sn": "6 Br at 2.99 Å [SnBr₆ octahedron]", "Br1": "6 Rb (3 at 3.41 and 3 at 3.48 Å)", "Br2": "1 Sn at 2.99 Å and 5 Rb at 3.41 to 3.60 Å"}, "shortest_distances_of_other_pairs_Å": {"Rb–Rb": 3.8}, "lowest_mixture_of_other_formulas": [{"formula": "RbBr", "space_group": "Pm-3m", "share_of_atoms": 0.6, "formation_energy_eV_per_atom": -1.985, "structure_is_from": "the Materials Project"}, {"formula": "Rb3Sn2Br7", "space_group": "P2_1/c", "share_of_atoms": 0.4, "formation_energy_eV_per_atom": -1.453, "structure_is_by_analogy": true}], "energy_above_that_mixture_meV_per_atom": 27}, "notes_on_the_results": {"notes": ["The RbBr in the mixture lies 3 meV per atom below its usual form, which is in space group Fm-3m (COD 9009737).", "The relaxed crystal is itself among the listed phases, one from Alexandria.", "No moments survive from a start with parallel spins.", "The band gap is indirect, from the zone-boundary point k = (0, 0, 1.5) to the zone-boundary point k = (0.5, 0, 0.5). The least direct gap lies at the zone-boundary point k = (0.5, 0, 0.5). Here k is in the reciprocal axes of the conventional cell."], "on_the_method": {"known_error": "On compounds with a large volume per atom in our tests, it missed measured formation enthalpies by 0.06 eV per atom and volumes by 1.7% on average. Its competing phases and elements may have used any of our builds. Put on one zero, their energies agreed within 0.13 meV per atom in nine of ten, but about one magnetic run in fifty ended in another state."}}, "run_times": {"relaxation_and_ground_state": ["The learned potential PET-MAD, first guess at the structure, which DFT may not use (15 atoms): 14 s on 4 vCPUs (AMD EPYC).", "r²SCAN+rVV10 single point (15 atoms, 3×3×3 k-mesh, spin-polarised): 8 s on 16 vCPUs (Intel Xeon).", "r²SCAN+rVV10 single point (15 atoms, 16 k-points): 9 s on 4 vCPUs (Intel Xeon).", "r²SCAN+rVV10 relaxation, 2 runs (15 atoms): 11 s (80 k-points, 2 steps) and 14 s (3×3×3 k-mesh, 5 steps) on 16 vCPUs (Intel Xeon).", "r²SCAN+rVV10 single point with band energies, 2 runs (15 atoms, 3×3×3 k-mesh): 6 s (bands at 44 k-points) and 13 s (bands at 34 k-points) on 16 vCPUs.", "r²SCAN+rVV10+SOC single point with band energies, 2 runs (15 atoms, 16 k-points): 5 s (bands at 8 k-points) and 7 s (with a search for the band edges over many further k-points) on 16 vCPUs (AMD EPYC).", "Together these used 19 vCPU-minutes."]}}